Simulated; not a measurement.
{"formula": "LiSrNiF6", "space_group": "P-31c", "property": "orbital make-up of the electronic states", "method": {"name": "r²SCAN+U (U = 2.4 eV on Ni), with Löwdin's projections of the states", "program": "our DFT code", "known_error": "In our tests on eleven compounds of Cr to Ni, VASP's U, which acts on other orbitals than our DFT code's, gave the d states 1 to 9 points more of the valence edge, in one made the lowest empty state another band's, and moved the d states' centre up by up to 0.4 eV and the anion's p down by up to 0.6 in the five where those were compared, while another choice of orbitals often changes a share by 10 to 60% of itself."}, "notes": ["Our DFT code projects the states on free atoms' orbitals, made orthogonal by Löwdin's method, and our own script averages over energy, so counts and shares are approximate.", "A shell's centre is the mean energy of the middle 80% of its filled states, over all its element's atoms, and its marks are the means around their 10% and 90% points. Its count includes its share of the bonds, so a formally empty shell has one too.", "What a shell has below the lowest energy that is counted, as in the 2s bands of N, O and F, is left out, so its count can be short.", "Energies are from the valence-band top, and states are counted down to −12 eV. A shell may have gaps between its marks, so its centre is a mean and needn't be a level. Weight in a distant band can pull a mark far out, and the centre too.", "The U lowers the filled states of the shell that it acts on and raises the empty ones, so these figures depend on its size.", "The shares of the highest filled and the lowest empty state are means over any states that are degenerate with them. Those within 0.3 eV can differ, since a flatter band nearby can outweigh that state.", "The rest of the states lies in shells that aren't named, such as most elements' outer s, or in no orbital, as between the atoms. Most metals' empty p shells aren't projected on, so their neighbours' counts and shares take in part of that weight.", "The empty d shell of Sr is projected on for the shares, and not for the counts.", "The d shell of Sr is wide enough to take in part of the neighbours' states, so its weight in the filled states can be too high.", "The remaining notes are on the crystal's structure and ground state.", "In our tests on five chlorides and bromides, the gap in r²SCAN with a U was up to 1.5 eV too narrow. We have tested no fluoride, whose gap may be several eV too narrow.", "r²SCAN+U can choose the wrong magnetic order, or give one to a crystal that really has none."], "caution": "The crystal's structure or ground state is in some doubt; see the notes after the results.", "values": {"filled_shells": {"Ni 3d": {"electrons_per_atom": 7.6, "centre_eV": -4.11, "lower_mark_eV": -6.1, "upper_mark_eV": -0.6}, "F 2p": {"electrons_per_atom": 5.7, "centre_eV": -1.59, "lower_mark_eV": -3.4, "upper_mark_eV": -0.5}}, "shares_within_0.3_eV_of_the_valence_band_top_percent": {"F 2p": 78, "Ni 3d": 20, "Sr 4d": 1, "the rest": 2}, "shares_within_0.3_eV_of_the_conduction_band_bottom_percent": {"Ni 3d": 86, "F 2p": 13}, "shares_of_the_highest_filled_state_percent": {"F 2p": 79, "Ni 3d": 20, "the rest": 1}, "shares_of_the_lowest_empty_state_percent": {"Ni 3d": 88, "F 2p": 11, "Sr 4d": 1, "the rest": 1}}, "structure": {"cell": {"a": 5.15, "c": 10.383}, "sites": [["Li", "2c", "1/3", "2/3", 0.25], ["Sr", "2b", 0, 0, 0], ["Ni", "2d", "2/3", "1/3", 0.25], ["F", "12i", 0.0171, 0.3755, 0.6466]], "relaxed_in": "r²SCAN+U (U = 2.4 eV on Ni)", "starting_structure": "a calculated one from the Materials Project"}, "ground_state": {"method": "r²SCAN+U", "program": "our DFT code", "energy_above_hull_meV_per_atom": 27, "magnetic_order": "antiferromagnetic", "kind_of_order_is_decided_in_this_method": false}, "notes_on_the_results": {"notes": ["The remaining notes are on the crystal's structure and ground state.", "Another structure of this formula, one from the Materials Project in space group Cc, which starts out like the crystal and relaxes to a lower minimum that is 2% smaller in volume, lies 12 meV per atom below the crystal.", "The magnetic order is undecided, since the lowest states are too close to rank with confidence.", "The gap depends on the order: in r²SCAN+U and on the same k-points, another state, with a net moment of 3.0 μB per formula unit, has a gap that is 0.07 eV narrower.", "The electrons with a U may settle in several states, and this is the lowest that a search found in this cell."]}, "run_times": {"this_property": ["Our DFT code, r²SCAN+U single point with density of states, 2 runs (18 atoms, 108 k-points, 1,014-point k-mesh for the density of states, spin-polarised): 65 to 74 s each on 16 vCPUs (AMD EPYC).", "Of these, the runs added for the analysis of the shells (methods run: r²SCAN+U) used 17 vCPU-minutes.", "Of these, the runs added for the analysis of the band edges (methods run: r²SCAN+U) used 20 vCPU-minutes.", "A calculation may also rest on runs that weren't added for it."]}}